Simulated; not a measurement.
{"material": "amorphous SiO₂/largely crystalline HfO₂ with an oxide layer of 75% Rb and 25% Mg", "family": "dipole layers between amorphous silica and largely crystalline hafnia", "design": {"dopant": "Rb", "codopant": "Mg", "share": 25}, "added_cations_1e14_per_cm2": {"Mg": 1.81, "Rb": 5.44}, "method": "Learned potentials made this structure. NEP89 quenched the two films, and PET-MAD relaxed them, and then, with every mass set to 25 u, melted the middle of the stack at 5000 K, held it at 3200 K for 4.5 ps, cooled it to 1400 K in 9 ps and then to 100 K, and relaxed it. r²SCAN at 500 eV (PAW, Γ point, dipole correction) then relaxed it for up to 12 steps, towards 0.12 eV/Å. Atoms tagged 0 stayed where the potentials put them, and those tagged 2 moved as one body. The undoped stacks' and crystalline oxides' values were calculated beforehand in the DFT code, with the same PAW files. A threshold shift is the vacuum step of a blank, which is the same stack with a layer of HfO₂, less this stack's.", "check_against_measurements": "This method missed its check: for six elements, differences between mean shifts were 0.32 V off, where 0.25 was allowed and predicting no change gives 0.44. That supports a large change's direction, and not its size. The other quantities are unchecked. No measured shift was compared for Rb.", "limits": "There is no silicon channel, gate metal or fixed charge, and the layer was put at the interface by hand. The potentials have no explicit long-range electrostatics. PET-MAD's energies favour large dipoles more than r²SCAN's do, so it probably exaggerates differences between layers. The slab's free faces can set its gap. The melt's height is fixed by an assumed volume for each oxide, which the added thickness mostly repeats.", "note": "This is one small glass. Its step scatters from glass to glass by 0.6 to 1.2 V, depending on the layer, so only the mean of many is a prediction. A state's shares are as the DFT code divides it among the atoms, and another division would give other shares.", "zero_of_the_shifts": "The blank only adds HfO₂ to HfO₂, which should shift nothing, yet its vacuum step lies 0.26 ± 0.05 V from that of the stack with no layer, for an unknown cause. So the zero of these shifts is unsure by about that much, and those from the blank were mostly more negative than the measured ones.", "threshold_shift_of_all_cells_V": {"mean": -1.719, "standard_error": 0.12, "cells": 122, "mean_from_the_stack_with_no_layer": -1.463}, "r2SCAN": {"vacuum_step_hafnia_less_silica_eV": -0.337, "slab_gap_eV": 4.119, "highest_filled_state_shares": {"O": 0.95, "Si": 0.0, "Hf": 0.04, "Mg": 0.0, "Rb": 0.0}, "lowest_empty_state_shares": {"O": 0.6, "Si": 0.16, "Hf": 0.09, "Mg": 0.01, "Rb": 0.14}, "threshold_shift_V": -1.365, "largest_force_left_eV_per_angstrom": 0.099, "dopants": {"Mg": {"effective_coordination_number": 4.32, "oxygen_bond_angstrom": 2.036, "share_of_its_oxygens_on_Si": 0.44, "share_of_its_oxygens_on_Hf": 0.89}, "Rb": {"effective_coordination_number": 5.54, "oxygen_bond_angstrom": 2.905, "share_of_its_oxygens_on_Si": 0.62, "share_of_its_oxygens_on_Hf": 0.59}}, "Si_O_Si_bridges": 41, "oxygens_on_one_Si": 14, "O_O_bonds": 0}, "structure_from_the_learned_potentials": {"cell_angstrom": [10.5, 10.5, 29.0], "elements": "O O O O O Si Si Si Si O Si Si O O O O O O O O Si Si O O Si Si O O O O Si O O Si Si O O Si O O Si Si Si Si O Si O O O O O O Si Si O O O Si O O O O O Si O O O O O Si O O Hf O Hf Hf Hf Hf O O O O O O O O O O O Hf O O O O O O O O O O O O O O Hf Hf Hf O O O O O Hf Hf Hf O O O O O Hf Hf Hf Hf Hf Hf O Hf O Hf Hf O O O O O Hf Hf O O Hf O O O O Mg Rb Rb O Rb O Rb O Rb O Rb Mg", "tags": "0110100111100100111001010110001111000011111110111000011100000000001110012211112111212112212221211212122112122121212112121221222211221111212221121111111111111", "positions_angstrom": [[1.5, 6.109, 8.599], [9.791, 1.536, 12.019], [1.441, 0.229, 11.394], [9.453, 1.032, 5.272], [10.058, 6.748, 12.473], [4.208, 8.184, 6.277], [9.647, 2.476, 6.067], [9.031, 5.408, 16.073], [0.208, 7.87, 11.532], [3.377, 9.032, 9.964], [8.151, 4.622, 9.499], [3.072, 6.487, 8.466], [7.533, 4.379, 7.969], [9.855, 6.689, 16.644], [8.498, 3.562, 5.654], [2.8, 2.696, 7.591], [2.545, 1.86, 9.953], [1.095, 5.32, 14.161], [4.407, 7.87, 12.218], [9.347, 2.106, 7.63], [7.524, 4.675, 6.382], [10.194, 5.396, 13.426], [7.769, 8.031, 7.711], [6.632, 4.204, 14.451], [6.704, 9.218, 7.741], [10.486, 6.525, 8.844], [6.086, 9.71, 15.984], [3.265, 4.152, 5.507], [8.193, 6.123, 5.998], [9.105, 8.671, 5.471], [2.821, 1.122, 11.415], [7.518, 2.498, 12.731], [9.528, 0.406, 9.731], [8.857, 2.89, 11.884], [9.963, 10.041, 5.784], [0.976, 9.902, 5.264], [5.645, 8.907, 6.556], [2.952, 1.328, 8.456], [4.339, 0.409, 11.204], [2.957, 1.911, 12.8], [5.83, 8.306, 16.785], [3.343, 7.801, 11.071], [10.306, 0.276, 11.156], [6.982, 2.637, 14.304], [9.646, 5.224, 9.205], [2.338, 2.895, 6.035], [9.988, 9.322, 11.881], [3.55, 6.525, 10.027], [7.14, 5.47, 10.326], [3.351, 7.867, 7.63], [0.69, 3.065, 5.903], [9.98, 10.101, 7.406], [4.397, 5.188, 6.145], [4.615, 10.047, 9.788], [5.933, 9.264, 9.242], [10.042, 4.15, 16.392], [5.934, 4.643, 5.942], [2.359, 10.478, 5.879], [3.961, 5.355, 7.714], [3.424, 9.337, 5.457], [2.252, 0.192, 7.512], [2.692, 1.472, 5.285], [4.458, 0.77, 8.72], [8.807, 7.499, 6.604], [10.143, 7.243, 7.467], [4.354, 6.725, 5.53], [10.364, 7.648, 9.988], [9.72, 4.115, 12.51], [8.463, 3.19, 10.329], [9.003, 0.622, 8.187], [7.481, 0.161, 7.758], [1.82, 7.842, 11.744], [3.932, 5.038, 23.307], [5.082, 3.286, 23.732], [7.743, 8.567, 19.6], [5.65, 5.093, 15.94], [0.606, 7.016, 18.108], [0.046, 10.098, 18.559], [10.332, 3.296, 23.736], [1.445, 10.271, 20.072], [6.752, 6.755, 20.089], [1.418, 3.351, 20.054], [2.64, 3.294, 23.682], [7.59, 5.225, 16.728], [5.402, 5.038, 21.918], [5.55, 1.892, 14.518], [5.526, 7.088, 15.729], [5.401, 8.539, 21.915], [10.328, 10.295, 23.731], [4.574, 0.333, 17.358], [7.886, 10.294, 23.681], [7.928, 8.543, 21.724], [5.403, 1.541, 21.913], [0.934, 1.411, 18.133], [2.637, 10.291, 23.678], [8.832, 2.305, 18.221], [1.445, 2.432, 15.503], [2.681, 1.546, 21.723], [6.567, 10.172, 20.113], [2.679, 8.545, 21.719], [1.783, 5.379, 17.693], [5.079, 10.29, 23.728], [5.077, 6.788, 23.73], [5.162, 4.902, 17.772], [5.59, 5.037, 19.612], [1.267, 10.296, 22.205], [2.543, 1.663, 19.45], [7.93, 5.042, 21.726], [10.328, 6.792, 23.732], [3.824, 10.432, 19.299], [7.885, 6.796, 23.681], [1.701, 8.642, 17.973], [6.52, 3.29, 22.206], [7.482, 1.501, 19.453], [1.27, 3.296, 22.207], [6.74, 3.362, 20.045], [8.911, 10.461, 19.535], [7.932, 1.545, 21.725], [6.389, 1.106, 17.807], [7.889, 3.294, 23.683], [2.563, 5.006, 19.568], [3.93, 8.539, 23.304], [9.18, 8.543, 23.309], [3.43, 2.217, 14.81], [6.516, 6.79, 22.207], [9.183, 5.042, 23.31], [2.636, 6.795, 23.674], [3.935, 1.54, 23.307], [1.342, 6.711, 20.021], [10.119, 2.138, 16.696], [6.518, 10.291, 22.206], [0.151, 8.545, 21.919], [3.964, 6.608, 19.658], [9.657, 0.091, 16.694], [3.8, 4.17, 15.356], [3.536, 0.404, 15.603], [9.184, 1.545, 23.31], [3.159, 8.54, 19.504], [0.153, 1.549, 21.919], [2.681, 5.04, 21.721], [1.265, 6.794, 22.203], [9.676, 8.134, 18.997], [4.038, 3.742, 19.856], [0.151, 5.044, 21.917], [7.101, 8.186, 17.758], [7.626, 0.412, 16.416], [2.964, 7.379, 14.536], [9.246, 4.679, 19.446], [4.474, 8.659, 17.678], [6.9, 6.51, 12.655], [3.566, 1.99, 17.801], [4.964, 3.887, 10.084], [8.957, 5.64, 14.46], [5.919, 9.96, 13.275], [8.149, 1.966, 15.276], [0.832, 10.321, 14.381], [1.625, 4.427, 15.844]]}, "structure_after_r2SCAN": {"cell_angstrom": [10.5, 10.5, 29.0], "elements": "O O O O O Si Si Si Si O Si Si O O O O O O O O Si Si O O Si Si O O O O Si O O Si Si O O Si O O Si Si Si Si O Si O O O O O O Si Si O O O Si O O O O O Si O O O O O Si O O Hf O Hf Hf Hf Hf O O O O O O O O O O O Hf O O O O O O O O O O O O O O Hf Hf Hf O O O O O Hf Hf Hf O O O O O Hf Hf Hf Hf Hf Hf O Hf O Hf Hf O O O O O Hf Hf O O Hf O O O O Mg Rb Rb O Rb O Rb O Rb O Rb Mg", "tags": "0110100111100100111001010110001111000011111110111000011100000000001110012211112111212112212221211212122112122121212112121221222211221111212221121111111111111", "positions_angstrom": [[1.5, 6.109, 8.599], [9.594, 1.464, 12.04], [1.35, 0.268, 11.433], [9.453, 1.032, 5.272], [9.985, 6.677, 12.213], [4.208, 8.184, 6.277], [9.647, 2.476, 6.067], [8.851, 5.635, 15.81], [0.181, 7.889, 11.448], [3.335, 9.05, 9.944], [8.114, 4.606, 9.497], [3.072, 6.487, 8.466], [7.533, 4.379, 7.969], [9.634, 6.986, 16.279], [8.498, 3.562, 5.654], [2.8, 2.696, 7.591], [2.473, 1.838, 9.923], [0.987, 5.414, 14.003], [4.362, 7.903, 12.203], [9.347, 2.106, 7.63], [7.524, 4.675, 6.382], [10.109, 5.392, 13.234], [7.769, 8.031, 7.711], [6.35, 4.446, 14.125], [6.704, 9.218, 7.741], [10.489, 6.542, 8.843], [5.838, 9.938, 15.874], [3.265, 4.152, 5.507], [8.193, 6.123, 5.998], [9.105, 8.671, 5.471], [2.737, 1.151, 11.392], [7.35, 2.622, 12.586], [9.492, 0.391, 9.732], [8.764, 2.872, 11.812], [9.963, 10.041, 5.784], [0.976, 9.902, 5.264], [5.645, 8.907, 6.556], [2.952, 1.328, 8.456], [4.249, 0.423, 11.202], [2.854, 2.043, 12.711], [5.552, 8.507, 16.613], [3.303, 7.828, 11.053], [10.224, 0.263, 11.175], [6.755, 2.883, 14.122], [9.592, 5.297, 9.256], [2.338, 2.895, 6.035], [9.925, 9.296, 11.876], [3.53, 6.546, 10.033], [7.102, 5.392, 10.383], [3.351, 7.867, 7.63], [0.69, 3.065, 5.903], [9.98, 10.101, 7.406], [4.397, 5.188, 6.145], [4.584, 10.056, 9.79], [5.915, 9.268, 9.248], [9.843, 4.414, 16.269], [5.934, 4.643, 5.942], [2.359, 10.478, 5.879], [3.961, 5.355, 7.714], [3.424, 9.337, 5.457], [2.252, 0.192, 7.512], [2.692, 1.472, 5.285], [4.458, 0.77, 8.72], [8.807, 7.499, 6.604], [10.143, 7.243, 7.467], [4.354, 6.725, 5.53], [10.402, 7.767, 9.886], [9.715, 4.036, 12.41], [8.47, 3.146, 10.237], [9.003, 0.622, 8.187], [7.481, 0.161, 7.758], [1.781, 7.864, 11.72], [3.594, 5.303, 23.089], [4.744, 3.552, 23.514], [7.425, 8.824, 19.399], [5.442, 5.331, 15.699], [0.29, 7.288, 17.844], [-0.28, 10.34, 18.353], [9.994, 3.562, 23.518], [1.096, 10.517, 19.857], [6.422, 7.015, 19.888], [1.074, 3.604, 19.824], [2.302, 3.56, 23.465], [7.389, 5.476, 16.407], [5.065, 5.303, 21.7], [5.356, 2.102, 14.393], [5.277, 7.323, 15.513], [5.064, 8.805, 21.697], [9.991, 10.561, 23.513], [4.304, 0.516, 17.218], [7.549, 10.559, 23.463], [7.591, 8.809, 21.506], [5.065, 1.806, 21.695], [0.622, 1.648, 17.929], [2.299, 10.557, 23.46], [8.54, 2.569, 18.043], [1.204, 2.616, 15.346], [2.343, 1.812, 21.505], [6.234, 10.428, 19.882], [2.342, 8.81, 21.501], [1.51, 5.668, 17.484], [4.741, 10.556, 23.51], [4.739, 7.054, 23.512], [5.038, 5.123, 17.541], [5.254, 5.31, 19.404], [0.93, 10.562, 21.987], [2.221, 1.913, 19.215], [7.592, 5.308, 21.508], [9.99, 7.058, 23.514], [3.469, 10.642, 19.101], [7.548, 7.062, 23.463], [1.373, 8.908, 17.696], [6.183, 3.556, 21.988], [7.177, 1.773, 19.261], [0.933, 3.562, 21.989], [6.397, 3.619, 19.841], [8.578, 10.691, 19.311], [7.594, 1.811, 21.507], [6.081, 1.387, 17.623], [7.551, 3.559, 23.465], [2.204, 5.261, 19.38], [3.592, 8.805, 23.086], [8.842, 8.808, 23.091], [3.191, 2.388, 14.742], [6.179, 7.055, 21.989], [8.845, 5.308, 23.092], [2.298, 7.06, 23.456], [3.597, 1.805, 23.089], [1.061, 7.055, 19.776], [9.823, 2.394, 16.507], [6.18, 10.557, 21.988], [-0.186, 8.81, 21.701], [3.65, 6.844, 19.449], [9.33, 0.352, 16.492], [3.583, 4.365, 15.212], [3.302, 0.54, 15.434], [8.846, 1.811, 23.092], [2.797, 8.744, 19.313], [-0.185, 1.814, 21.702], [2.343, 5.305, 21.503], [0.928, 7.059, 21.985], [9.35, 8.358, 18.747], [3.681, 4.003, 19.566], [-0.186, 5.31, 21.699], [6.811, 8.332, 17.579], [7.327, 0.726, 16.247], [2.734, 7.544, 14.48], [8.851, 5.002, 19.189], [4.178, 8.843, 17.481], [6.987, 6.9, 12.446], [3.254, 2.185, 17.543], [4.86, 4.073, 11.095], [8.82, 5.669, 14.186], [5.786, 10.106, 13.242], [7.926, 2.306, 15.138], [0.674, 10.368, 14.449], [1.456, 4.605, 15.723]]}, "run_times": ["melt and quench of 2 cells with the learned potential PET-MAD, 64 runs (157 atoms): 2,213 to 6,063 s each on 4 vCPUs (AMD EPYC, Intel Xeon).", "r²SCAN relaxation, 122 runs (157 atoms): 121 to 1,077 s each on 16 vCPUs (AMD EPYC, Intel Xeon).", "HSE06 single point, 4 runs (157 atoms): 434 to 821 s each on 16 vCPUs (AMD EPYC, Intel Xeon)."]}